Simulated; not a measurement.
{"formula": "Li3Pd4Sb", "space_group": "I4/mmm", "property": "orbital make-up of the electronic states", "method": {"name": "r²SCAN, with Löwdin's projections of the states", "program": "our DFT code", "known_error": "In our tests on 61 crystals, our DFT code and VASP agreed within 0.05 eV on a centre and 1 point on a share nine times in ten, but another choice of orbitals often changes a share by 10 to 60% of itself, and typically moves a centre by 0.1 eV, or by 0.3 for an early metal's d and 0.7 for a metal's p."}, "notes": ["Our DFT code projects the states on free atoms' orbitals, made orthogonal by Löwdin's method, and our own script averages over energy, so counts and shares are approximate.", "A shell's centre is the mean energy of the middle 80% of its filled states, over all its element's atoms, and its marks are the means around their 10% and 90% points. Its count includes its share of the bonds, so a formally empty shell has one too.", "Energies are from the Fermi level, and states are counted down to −12 eV, or −17 for Sb 5s and Sb 5p. A shell may have gaps between its marks, so its centre is a mean and needn't be a level. Weight in a distant band can pull a mark far out, and the centre too.", "Densities of states are of both spins, and are converged to about 5%, except beside narrow peaks and in dips. Those at the Fermi level are averaged over about 0.1 eV, so beside a steep edge they take in its tail.", "The rest of the states lies in shells that aren't named, such as most elements' outer s, or in no orbital, as between the atoms. Most metals' empty p shells aren't projected on, so their neighbours' counts and shares take in part of that weight.", "These states are calculated without spin–orbit coupling, which would split Sb 5p."], "structure": {"cell": {"a": 4.43, "c": 11.736}, "sites": [["Li", "2a", 0, 0, 0], ["Li", "4e", 0, 0, 0.2457], ["Pd", "8g", 0, 0.5, 0.129], ["Sb", "2b", 0, 0, 0.5]], "relaxed_in": "r²SCAN", "starting_structure": "a calculated one from the Alexandria database"}, "values": {"filled_shells": {"Pd 4d": {"electrons_per_atom": 9.5, "centre_eV": -3.03, "lower_mark_eV": -4.5, "upper_mark_eV": -1.8}, "Sb 5s": {"electrons_per_atom": 1.5, "centre_eV": -10.4, "lower_mark_eV": -11.3, "upper_mark_eV": -2.9}, "Sb 5p": {"electrons_per_atom": 3.5, "centre_eV": -4.49, "lower_mark_eV": -6.0, "upper_mark_eV": -0.7}}, "states_at_the_fermi_level_per_eV_per_atom": 0.28, "mean_states_per_eV_per_atom_in_ranges_from_the_fermi_level": {"−1.5 to 0 eV": 0.32, "−0.3 to 0 eV": 0.33, "0 to 0.3 eV": 0.29, "0 to 1.5 eV": 0.3}, "shares_at_the_fermi_level_percent": {"Pd 4d": 40, "Sb 5p": 24, "Sb 5s": 3, "the rest": 32}, "states_at_the_fermi_level_per_eV_per_atom_of_its_element": {"Pd 4d": 0.22, "Sb 5s": 0.077, "Sb 5p": 0.54}}, "ground_state": {"method": "r²SCAN", "program": "our DFT code", "energy_above_hull_meV_per_atom": 7, "magnetic_order": "none"}, "notes_on_the_results": {"notes": ["Within 1.5 eV of the Fermi level the density of states, per eV and atom and averaged over about 0.1 eV, is highest (0.57) at the lower end of that range. Within 1.5 eV of the Fermi level it is lowest (0.20) at −0.95 eV."]}, "run_times": {"this_property": ["Our DFT code, r²SCAN single point with density of states (8 atoms, 9×9×9 k-mesh, 16×16×16 k-mesh for the density of states): 20 s on 16 vCPUs (Intel Xeon)."]}}